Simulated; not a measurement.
{"formula": "KAsO3", "space_group": "P-1", "property": "Bader charges", "method": {"name": "r²SCAN, with Bader's analysis of the density", "program": "our DFT code", "known_error": "In our tests on over 100 crystals, our DFT code's and VASP's mean charges of an element differed by 0.01 e in the median, and by about 0.3 e at most, in perchlorates, where our DFT code's match a calculation with all the electrons."}, "notes": ["A Bader charge is not an oxidation state: in a salt it's usually smaller, and in an alloy it also counts how the atoms share the space.", "Our own script averages the atoms' charges, and gives any maximum of the density on a bond between two like atoms of a non-metal or metalloid to those atoms.", "The remaining notes are on the crystal's structure and ground state.", "The gap in r²SCAN is typically 20 to 30% too narrow, by our tests."], "values": {"mean_charges_e": {"K": 0.89, "As": 2.76, "O": -1.22}, "mean_basin_volumes_Å3": {"K": 20.4, "As": 8.3, "O": 18.6}}, "structure": {"cell": {"a": 7.573, "b": 7.58, "c": 10.319, "alpha": 85.38, "beta": 68.82, "gamma": 73.02}, "sites": [["K", "2i", 0.0897, 0.3977, 0.1609], ["K", "2i", 0.2451, 0.2617, 0.4985], ["K", "2i", 0.2703, 0.949, 0.837], ["As", "2i", 0.1687, 0.8604, 0.2059], ["As", "2i", 0.2698, 0.7631, 0.4765], ["As", "2i", 0.4751, 0.4794, 0.7983], ["O", "2i", 0.0013, 0.7493, 0.2433], ["O", "2i", 0.1143, 0.6407, 0.5442], ["O", "2i", 0.1445, 0.0416, 0.1091], ["O", "2i", 0.1922, 0.9268, 0.3588], ["O", "2i", 0.2409, 0.5401, 0.8941], ["O", "2i", 0.3327, 0.8797, 0.5708], ["O", "2i", 0.4099, 0.7139, 0.122], ["O", "2i", 0.403, 0.3653, 0.2376], ["O", "2i", 0.4987, 0.6267, 0.3581]], "relaxed_in": "r²SCAN", "starting_structure": "a measured one from the Crystallography Open Database"}, "ground_state": {"method": "r²SCAN", "program": "our DFT code", "energy_above_hull_meV_per_atom": 0, "magnetic_order": "none"}, "notes_on_the_results": {"notes": ["The basins leave out 4% of the cell, where the density is under 0.001 electrons per bohr³."]}, "run_times": {"this_property": ["Our DFT code, r²SCAN single point with Bader charges (30 atoms, 80 k-points): 25 s on 16 vCPUs (AMD EPYC)."]}}